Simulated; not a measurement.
{"formula": "WPd6Au", "space_group": "P4/mmm", "property": "electric field gradients and quadrupole couplings", "method": {"name": "r²SCAN", "program": "our DFT code", "known_error": "These runs use's own PAW data, which differ from the ground state's."}, "notes": ["The gradients are for atoms at rest. Vzz is the tensor's principal value of largest size. A coupling is the size of eQVzz/h, for the isotope's tabulated quadrupole moment Q (Stone, IAEA, INDC(NDS)-0833, 2021). A site's number counts its element's sites in the structure's order.", "Spin–orbit coupling is left out, which can move the gradients at and beside W and Au. In our tests it moved some heavy elements' by next to nothing, and Bi's in Bi₂Se₃ by over half.", "We haven't compared a gradient at W with measurement, so the known error doesn't cover it."], "caution": "Some of these results are doubtful; see the notes after them.", "structure": {"cell": {"a": 3.933, "c": 7.862}, "sites": [["W", "1a", 0, 0, 0], ["Pd", "1c", 0.5, 0.5, 0], ["Pd", "1d", 0.5, 0.5, 0.5], ["Pd", "4i", 0, 0.5, 0.2357], ["Au", "1b", 0, 0, 0.5]], "relaxed_in": "r²SCAN", "starting_structure": "a calculated one from the Open Quantum Materials Database"}, "values": {"sites": {"W": {"Vzz_1e21_V_per_m2": 0.22, "asymmetry": 0.0}, "Pd1": {"Vzz_1e21_V_per_m2": -9.08, "asymmetry": 0.0, "isotope": "105Pd", "quadrupole_coupling_size_MHz": 145, "highest_NQR_line_MHz": 43.5}, "Pd2": {"Vzz_1e21_V_per_m2": 0.85, "asymmetry": 0.0, "isotope": "105Pd", "quadrupole_coupling_size_MHz": 13.6, "highest_NQR_line_MHz": 4.09}, "Pd3": {"Vzz_1e21_V_per_m2": -6.65, "asymmetry": 0.55, "isotope": "105Pd", "quadrupole_coupling_size_MHz": 106, "highest_NQR_line_MHz": 30.2}, "Au": {"Vzz_1e21_V_per_m2": 6.22, "asymmetry": 0.0, "Vzz_axis": "along c", "isotope": "197Au", "quadrupole_coupling_size_MHz": 82.3, "highest_NQR_line_MHz": 41.1}}}, "ground_state": {"method": "r²SCAN", "program": "our DFT code", "energy_above_hull_meV_per_atom": 0, "magnetic_order": "none"}, "notes_on_the_results": {"notes": ["By Löwdin's projections in our DFT code, Au's d orbitals hold 9.74 electrons, and dxy + dx²−y² − (dxz + dyz)/2 − dz² is 0.00, with z along the axis of Vzz. These counts move charge from anions to cations, so they compare only between sites with like neighbours, and to about 0.03 electron. A positive imbalance makes Vzz more positive, but uneven p orbitals, which aren't counted, often outweigh it.", "The gradient at Pd1, Pd2 and Pd3 is what is left of large parts that cancel. In our repeats of gradients over 0.3 × 10²¹ V/m² that passed our other checks, our DFT code's and VASP's sizes differed by over a quarter at 3 of 36 sites of Pd.", "The gradient at Au is less sure than the known error says. Those of linear gold(I) were 11 to 38% too small, and those of square-planar gold(III) up to 1.9 mm/s off, most of all where the measured one is near zero.", "At W, Pd1, Pd2 and Pd3, a coarser mesh of k-points may change the gradient by up to a quarter, or by 0.04 × 10²¹ V/m² where it is small."]}, "run_times": {"this_property": ["Our DFT code, r²SCAN single point with electric field gradients (8 atoms, 3,150 k-points): 45 s on 4 vCPUs (Intel Xeon).", "Our DFT code, r²SCAN single point with electric field gradients on a coarser k-mesh as a check (8 atoms, 1,536 k-points): 63 s on 4 vCPUs (Intel Xeon).", "Our DFT code, r²SCAN single point (8 atoms, 810 k-points): 25 s on 4 vCPUs (AMD EPYC).", "Together these used 8.9 vCPU-minutes."]}}